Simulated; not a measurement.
{"step": "SiHI* → SiH* + I*", "face": "CoSi(100)", "about": "Part of a network of reactions for the thermal atomic layer deposition of CoSi on itself. The slab was cut from the crystal at rev-vdW-DF2's lattice (a = 4.419 Å), and is 7.5 Å thick, with its lowest 50% of atoms held and Co and Si outermost. In rev-vdW-DF2 it had the lowest surface energy, by only 1 to 3%, of 29 endings of 6 low-index faces that aren't polar, each in its smallest cell, at chemical potentials midway between those of the film's equilibria with its two neighbouring solids. In rev-vdW-DF2's tests of this slab with Cl, CO and an adatom, a finer k-mesh than the energies' moved an energy of adsorption by up to 0.008 eV (0.5%), a wider cell (where the site was the same) by 0.005 eV (0.3%), and more held layers by 0.01 eV (0.7%), where the percentages are of those energies' mean size. The clean slab has no moment in rev-vdW-DF2, but r²SCAN+rVV10 has a magnetic state that is 20 meV an atom lower, which isn't used.", "method": "Plane-wave PAW DFT in our DFT code. rev-vdW-DF2 made the structures and vibrations, from starts that learned potentials proposed, and r²SCAN+rVV10, optB88-vdW and RPBE are single points on those structures. optB88-vdW is close kin to rev-vdW-DF2, so their agreement shows little, and RPBE has no dispersion, so it binds large fragments too weakly. A star marks what is adsorbed. Each fragment is alone in its cell on a clean face, where a film that grows is crowded and rough. Energies are electronic, with no zero-point energy unless they say so. The slab is Co48Si48, with its lowest 48 atoms held, in a cell of 1.17 nm² by 22.5 Å, with a dipole correction. Its k-mesh is 2×2 shifted for structures and 3×3 for energies, which are extrapolated from a Gaussian smearing of 0.2 eV. Each energy had a search for lower electronic states. rev-vdW-DF2's also tested for a magnet, and the other methods have spin only where it found one. Wavenumbers are with the slab held still, so by the reduced mass the stretch of a bond to one of its atoms is too low, by up to about half where that atom is much the lighter. Reactants and products are each at their lowest found, and apart, from runs that aren't among those timed here. Atoms count as bonded within 1.22 times the sum of their covalent radii plus 0.1 Å, and hollows of different stacking aren't told apart.", "search": "The learned potential PET-MAD began 18 scans and 40 guesses with the bonds half made, and refined the lowest, which it also tried at 24 other places. Another learned potential climbed from 32 copies of the lowest tops. DFT tried 4 of the lowest paths, and a lower one may exist. Moves between sites and conformers are taken to be faster than the step. One calculator jumped between all these structures, which is the likely cause of any warning on its trajectory's energy.", "known_errors": ["Against 15 barriers of small molecules on Ru, Rh, Ir and NiAl, derived from measurements (three are those of functionals that match molecular beams, one of them RPBE), the mean absolute error was 0.41 eV (46% of the mean size) in rev-vdW-DF2, 0.50 (55%) in r²SCAN+rVV10, 0.35 (39%) in optB88-vdW and 0.16 (18%) in RPBE. On average rev-vdW-DF2 put the 7 from the gas 0.56 eV (77%) too low, the 5 splittings on the surface 0.29 eV (31%) too low and the 3 recombinations 0.28 eV (22%) too high. In rev-vdW-DF2, 29 differences between them of over 0.2 eV (0.87 on average) were 58% off, and 86% had the right sign. So rev-vdW-DF2 missed our pass mark (0.2 eV and 25%, with differences under 50% off and 85% right in sign). RPBE met it. Trends between faces are barely tested. No measured case had a halogen, a precursor or a large ligand, or was on Mo or a silicide.", "A random 162 steps were searched again on PET-MAD alone, about three times as hard and from another seed. In rev-vdW-DF2 its top was over 0.1 eV lower (about 14% of a typical barrier) in 24, and that much higher in 11. Only 10 of the lower ones were converged saddles that lead to the products, and those were at most 0.5 eV lower.", "As a test of the program alone, VASP made r²SCAN+rVV10 single points on the same structures for 1099 steps of smaller fragments without spin. Its barriers differed from our DFT code's by a mean 0.004 eV (0.6% of their mean size), and by at most 0.03."], "outcome": "The top is a saddle that was converged on DFT's forces, with a negative curvature along its mode. DFT relaxations from its two sides gave the structures before and after it. Those could stop at 0.05 eV/Å, so either may be a shelf and no true minimum.", "top_above_the_reactants_eV": {"rev-vdW-DF2": 0.23, "r²SCAN+rVV10": 0.2, "optB88-vdW": 0.18, "RPBE": 0.21, "range": "0.05 eV, 24% of their mean size (0.05 eV without RPBE)"}, "reaction_energy_eV": {"rev-vdW-DF2": 0.2, "r²SCAN+rVV10": 0.21, "optB88-vdW": 0.17, "RPBE": 0.13, "range": "0.08 eV, 45% of their mean size (0.04 eV without RPBE)", "signs": "agree"}, "rates": {"about": "By transition-state theory, at kT/h over the highest in free energy of the top and the two sides, with no tunnelling, diffusion or count of equivalent paths. Where two fragments meet, a constant is per site, and is to be multiplied by both coverages. The adsorbate's atoms vibrate harmonically on a rigid slab, with imaginary modes and those under 50 cm⁻¹ raised to that, which understates the entropy of what is loosely bound.", "°C": [200, 300, 400], "forward": {"rev-vdW-DF2_zero_point_change_to_the_top_eV": 0.04, "rev-vdW-DF2_prefactor_over_the_top_at_300_°C_per_s": "9.8e+11", "log10_rate_constant_per_s": {"rev-vdW-DF2": [9.2, 9.7, 10.0], "r²SCAN+rVV10": [9.5, 9.9, 10.2], "optB88-vdW": [9.7, 10.1, 10.4], "RPBE": [9.4, 9.8, 10.1], "range": [0.5, 0.4, 0.4], "range_without_RPBE": [0.5, 0.4, 0.4]}}, "backward": {"rev-vdW-DF2_zero_point_change_to_the_top_eV": 0.03, "rev-vdW-DF2_prefactor_over_the_top_at_300_°C_per_s": "9.1e+11", "log10_rate_constant_per_s": {"rev-vdW-DF2": [11.4, 11.5, 11.6], "r²SCAN+rVV10": [11.7, 11.8, 11.8], "optB88-vdW": [11.6, 11.7, 11.7], "RPBE": [10.9, 11.1, 11.2], "range": [0.8, 0.7, 0.6], "range_without_RPBE": [0.3, 0.3, 0.2]}}}, "in_rev-vdW-DF2": {"apart": {"SiHI*": "Si to 2 Co and 3 Si; H to 1 Co; I to 1 Co", "I*": "I to 1 Co and 1 Si", "SiH*": "Si to 2 Co and 2 Si; H to 1 Co"}, "along_the_path": {"before": {"eV_against_the_top_on_the_structures_mesh": -0.17, "parting_Si1–I3_Å": 2.84, "bonded": "Si to 2 Co and 2 Si; I to 1 Co and 1 Si"}, "top": {"eV_against_the_top_on_the_structures_mesh": 0.0, "parting_Si1–I3_Å": 3.62, "bonded": "Si to 2 Co and 2 Si; I to 1 Co and 1 Si"}, "after": {"eV_against_the_top_on_the_structures_mesh": -0.01, "parting_Si1–I3_Å": 3.95, "bonded": "Si to 2 Co and 2 Si; I to 1 Co and 1 Si"}}, "at_the_top": {"bonds_to_the_slab_Å": {"Si1–Co(s)": [2.22, 2.28], "Si1–Si(s)": [2.4, 2.89], "I3–Co(s)": [2.56], "I3–Si(s)": [3.02]}, "own_bonds_Å": {"Si1–H2": 1.5}, "bader_charge_e": -0.02, "bader_charges_e": {"Si1": 0.89, "H2": -0.6, "I3": -0.31}, "work_function_eV": {"clean": 4.79, "with_it": 4.98}, "d_band_centre_of_the_bonded_atoms_when_clean_eV": -1.15, "largest_move_of_a_slab_atom_Å": 0.15, "wavenumbers_cm-1": "26i 36 114 142 196 313 415 479 2091", "structure_Å": "Si1 0.00 0.00 1.30; H2 0.75 -0.25 2.57; I3 0.58 3.38 2.44; Co(s) 0.80 -0.19 -0.83; Si(s) -0.28 2.04 -0.73; Si(s) -0.83 -1.85 0.02; Co(s) -1.72 0.41 -0.04; Si(s) -0.79 4.55 0.02; Co(s) 1.35 3.46 0.00"}}, "run_times": ["a search for a fragment's poses with the learned potential PET-MAD (99 atoms): 226 s on 16 vCPUs (AMD EPYC).", "a search for a step's saddles with the learned potential PET-MAD (99 atoms): 1,000 s on 16 vCPUs (AMD EPYC).", "rev-vdW-DF2 search for a saddle and its ends in our DFT code, with the learned potential PET-MAD choosing the steps, 2 runs (99 atoms): 416 to 5,760 s each on 16 vCPUs (AMD EPYC, Intel Xeon).", "rev-vdW-DF2 relaxation of a slab in our DFT code (96 atoms): 26 s on 16 vCPUs (AMD EPYC).", "rev-vdW-DF2 single point on a slab in our DFT code, with a search for lower electronic states, 3 runs (96 to 99 atoms): 20 to 553 s each on 16 vCPUs (AMD EPYC).", "r²SCAN+rVV10 single point on a slab in our DFT code, with a search for lower electronic states, 2 runs (96 to 99 atoms): 140 to 263 s each on 16 vCPUs (AMD EPYC).", "optB88-vdW single point on a slab in our DFT code, with a search for lower electronic states, 2 runs (96 to 99 atoms): 38 to 78 s each on 16 vCPUs (AMD EPYC).", "RPBE single point on a slab in our DFT code, with a search for lower electronic states, 2 runs (96 to 99 atoms): 33 to 61 s each on 16 vCPUs (AMD EPYC).", "searches for saddles and their ends with a learned potential, and not DFT (99 atoms): 19 s on one shared H100.", "rev-vdW-DF2 force constants of an adsorbate by finite differences in our DFT code (99 atoms): 240 s on 16 vCPUs (AMD EPYC)."]}